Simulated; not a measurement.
{"formula": "TlAgOsCl6", "space_group": "C2", "property": "orbital make-up of the electronic states", "method": {"name": "r²SCAN+rVV10, with Löwdin's projections of the states", "program": "our DFT code", "known_error": "In our tests on 61 crystals, our DFT code and VASP agreed within 0.05 eV on a centre and 1 point on a share nine times in ten, but another choice of orbitals often changes a share by 10 to 60% of itself, and typically moves a centre by 0.1 eV, or by 0.3 for an early metal's d and 0.7 for a metal's p."}, "notes": ["Our DFT code projects the states on free atoms' orbitals, made orthogonal by Löwdin's method, and our own script averages over energy, so counts and shares are approximate.", "A shell's centre is the mean energy of the middle 80% of its filled states, over all its element's atoms, and its marks are the means around their 10% and 90% points. Its count includes its share of the bonds, so a formally empty shell has one too.", "Energies are from the valence-band top, and states are counted down to −12 eV, or −17 for Tl 6s, Tl 6p and Cl 3p. A shell may have gaps between its marks, so its centre is a mean and needn't be a level. Weight in a distant band can pull a mark far out, and the centre too.", "The shares of the highest filled and the lowest empty state are means over any states that are degenerate with them. Those within 0.3 eV can differ, since a flatter band nearby can outweigh that state.", "The rest of the states lies in shells that aren't named, such as most elements' outer s, or in no orbital, as between the atoms. Most metals' empty p shells aren't projected on, so their neighbours' counts and shares take in part of that weight.", "These states are calculated without spin–orbit coupling, which would split Os 5d and Tl 6p, and could mix or swap the make-up of the band edges.", "The remaining notes are on the crystal's structure and ground state.", "The ground state's two gaps alone don't show whether spin–orbit coupling has inverted the bands.", "Without a U, the gap in r²SCAN+rVV10 of a compound with moments on an open d shell can be several times too narrow.", "With spin–orbit coupling a gap in r²SCAN+rVV10 is usually too narrow, unless the bands are inverted, so it needn't be nearer the real one than the gap without.", "The magnetic orders were compared without spin–orbit coupling, which is strong on Os, and can change which is lowest.", "r²SCAN+rVV10 can choose the wrong magnetic order, or give one to a crystal that really has none."], "caution": "The crystal's structure or ground state is in some doubt; see the notes after the results.", "values": {"filled_shells": {"Tl 6s": {"electrons_per_atom": 1.9, "centre_eV": -4.1, "lower_mark_eV": -6.4, "upper_mark_eV": -1.5}, "Tl 6p": {"electrons_per_atom": 0.8, "centre_eV": null, "lower_mark_eV": null, "upper_mark_eV": -1.3}, "Ag 4d": {"electrons_per_atom": 9.9, "centre_eV": -2.35, "lower_mark_eV": -3.9, "upper_mark_eV": -1.1}, "Os 5d": {"electrons_per_atom": 6.1, "centre_eV": -3.53, "lower_mark_eV": -5.8, "upper_mark_eV": -0.4}, "Cl 3p": {"electrons_per_atom": 5.4, "centre_eV": -3.54, "lower_mark_eV": -5.7, "upper_mark_eV": -1.4}}, "shares_within_0.3_eV_of_the_valence_band_top_percent": {"Os 5d": 60, "Cl 3p": 32, "Ag 4d": 3, "Tl 6p": 2, "Tl 6s": 1, "the rest": 3}, "shares_within_0.3_eV_of_the_conduction_band_bottom_percent": {"Os 5d": 66, "Cl 3p": 27, "Tl 6p": 2, "Ag 4d": 1, "Tl 6s": 1, "the rest": 3}, "shares_of_the_highest_filled_state_percent": {"Os 5d": 58, "Cl 3p": 34, "Ag 4d": 4, "Tl 6s": 1, "Tl 6p": 1, "the rest": 2}, "shares_of_the_lowest_empty_state_percent": {"Os 5d": 67, "Cl 3p": 25, "Tl 6p": 3, "Ag 4d": 1, "the rest": 3}}, "structure": {"cell": {"a": 7.233, "b": 10.611, "c": 6.325, "beta": 94.45}, "sites": [["Tl", "2a", 0, 0, 0], ["Ag", "2b", 0, 0.7226, 0.5], ["Os", "2b", 0, 0.3452, 0.5], ["Cl", "4c", 0.1433, 0.5049, 0.7047], ["Cl", "4c", 0.1686, 0.196, 0.7053], ["Cl", "4c", 0.2369, 0.3372, 0.2661]], "relaxed_in": "r²SCAN+rVV10", "starting_structure": "a calculated one from the Alexandria database"}, "ground_state": {"method": "r²SCAN+rVV10", "program": "our DFT code", "energy_above_hull_meV_per_atom": 69, "magnetic_order": "antiferromagnetic"}, "notes_on_the_results": {"notes": ["Part of Tl 6p lies far down, among the s bands, which pull its lower mark down to −15.9 eV, and can pull its centre too, which comes out at −6.59 eV, so neither is given as a value.", "The remaining notes are on the crystal's structure and ground state.", "The crystal's relaxation began in space group P312 with 9 atoms in the primitive cell, and didn't keep that symmetry.", "Against the structure on which the magnetic orders were first compared, the lowest one's relaxation strains the crystal by up to 9.4% and shifts atoms by up to 0.47 Å."]}, "run_times": {"this_property": ["Our DFT code, r²SCAN+rVV10 single point with density of states (18 atoms, 80 k-points, 441-point k-mesh for the density of states, spin-polarised): 99 s on 16 vCPUs (Intel Xeon)."]}}